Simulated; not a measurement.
{"formula": "Y2NiPt3Al4", "space_group": "P-4m2", "property": "Bader charges", "method": {"name": "r²SCAN, with Bader's analysis of the density", "program": "our DFT code", "known_error": "In our tests on over 100 crystals, our DFT code's and VASP's mean charges of an element differed by 0.01 e in the median, and by about 0.3 e at most, in perchlorates, where our DFT code's match a calculation with all the electrons."}, "notes": ["Sites are numbered by element in the order of the structure's list, and are given only where an element's atoms differ by 0.05 e or more.", "A Bader charge is not an oxidation state: in a salt it's usually smaller, and in an alloy it also counts how the atoms share the space.", "Our own script averages the atoms' charges, and gives any maximum of the density on a bond between two like atoms of a non-metal or metalloid to those atoms.", "Electrons between the atoms, as in an electride, count as an atom's unless the density has a maximum there.", "The values leave out spin–orbit coupling."], "caution": "The crystal's structure or ground state is in some doubt; see the notes after the results.", "structure": {"cell": {"a": 4.123, "c": 10.492}, "sites": [["Y", "2g", 0, 0.5, 0.2454], ["Ni", "1a", 0, 0, 0], ["Pt", "1b", 0.5, 0.5, 0], ["Pt", "2g", 0, 0.5, 0.6395], ["Al", "1c", 0.5, 0.5, 0.5], ["Al", "1d", 0, 0, 0.5], ["Al", "2g", 0, 0.5, 0.8754]], "relaxed_in": "r²SCAN", "starting_structure": "a calculated one from the Alexandria database"}, "values": {"mean_charges_e": {"Y": 1.81, "Ni": -1.07, "Pt": -3.24, "Al": 1.79}, "charges_of_unlike_sites_e": {"Pt1": -2.7, "Pt2": -3.52, "Al1": 1.87, "Al2": 1.88, "Al3": 1.71}, "mean_basin_volumes_Å3": {"Y": 15.4, "Ni": 18.8, "Pt": 33.2, "Al": 7.3}}, "ground_state": {"method": "r²SCAN", "program": "our DFT code", "energy_above_hull_meV_per_atom": 47, "magnetic_order": "antiferromagnetic", "kind_of_order_is_decided_in_this_method": false}, "notes_on_the_results": {"notes": ["The remaining notes are on the crystal's structure and ground state.", "The magnetic order is undecided, since the lowest states are too close to rank with confidence. DFT often gives a metal weak moments that the real one lacks, so this one's may not be real."]}, "run_times": {"this_property": ["Our DFT code, r²SCAN single point with Bader charges (20 atoms, 288 k-points, spin-polarised): 63 s on 16 vCPUs (AMD EPYC)."]}}